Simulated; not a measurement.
{"formula": "Cs3Ca2InCl9", "space_group": "P-3m1", "property": "relaxed structure and formation energy", "method": {"name": "r²SCAN+rVV10", "program": "dft"}, "notes": ["A learned potential took the relaxation's first steps, and DFT finished it. No distortion of lower symmetry was looked for, except any that an order of spins or orbitals brings, so the crystal may be unstable against one.", "The hull is built from a list of measured and predicted phases of these elements, in the same method. Most of those were relaxed by a learned potential and then loosely by DFT, which in a few left the potential's cell as it was.", "A label such as Cs1 counts that element's sites, in the structure's order.", "The formation energy is relative to bcc Cs, fcc Ca, fcc In and Cl₂ molecules.", "Our list of phases has no other structure of this formula, so none was compared.", "Its gap is called direct or indirect in the zone of the magnetic cell, which is twice as large as the crystal's primitive cell and folds its bands.", "r²SCAN+rVV10 can choose the wrong magnetic order, or give one to a crystal that really has none."], "caution": "Some of these results are doubtful; see the notes after them.", "structure": {"cell": {"a": 7.613, "c": 9.326}, "sites": [["Cs", "1a", 0, 0, 0], ["Cs", "2d", "1/3", "2/3", 0.336], ["Ca", "2d", "1/3", "2/3", 0.836], ["In", "1b", 0, 0, 0.5], ["Cl", "3e", 0.5, 0, 0], ["Cl", "6i", 0.1676, 0.8324, 0.668]], "relaxed_in": "r²SCAN+rVV10", "before_relaxation": {"source": "a calculated one from the Alexandria database", "space_group": "P-3m1", "cell": {"a": 7.766, "c": 9.512}, "sites": [["Cs", "1a", 0, 0, 0], ["Cs", "2d", "1/3", "2/3", 0.3371], ["Ca", "2d", "1/3", "2/3", 0.8368], ["In", "1b", 0, 0, 0.5], ["Cl", "3e", 0.5, 0, 0], ["Cl", "6i", 0.1681, 0.8319, 0.6678]]}}, "values": {"formation_energy_eV_per_atom": -2.336, "energy_above_hull_meV_per_atom": 62, "cohesive_energy_eV_per_atom": 3.75, "band_gap_eV": 0.54, "gap_is_direct": false, "least_direct_gap_eV": 0.67, "density_g_per_cm3": 3.24, "volume_Å3_per_atom": 31.21, "magnetic_order": "antiferromagnetic", "kind_of_order_is_decided_in_this_method": true, "net_moment_μB_per_formula_unit": 0.0, "dimensions_of_bonding": 3, "is_polar": false, "nearest_neighbours_Å": {"Ca–Cl": 2.68, "In–Cl": 2.71, "Cs–Cl": 3.79}, "neighbours": {"Cs1": "12 Cl (6 at 3.80 and 6 at 3.81 Å) [CsCl₁₂ cuboctahedron]", "Cs2": "12 Cl (3 at 3.79, 6 at 3.81 and 3 at 3.83 Å) [CsCl₁₂ cuboctahedron]", "Ca": "6 Cl (3 at 2.68 and 3 at 2.69 Å) [CaCl₆ octahedron]", "In": "6 Cl at 2.71 Å [InCl₆ octahedron]", "Cl1": "2 Ca at 2.68 Å (180° apart) and 4 Cs (2 at 3.81 and 2 at 3.83 Å)", "Cl2": "1 Ca at 2.69 Å, 1 In at 2.71 Å and 4 Cs (1 at 3.79, 1 at 3.80 and 2 at 3.81 Å)"}, "lowest_mixture_of_other_formulas": [{"formula": "CsCaCl3", "space_group": "Pm-3m", "share_of_atoms": 0.667, "formation_energy_eV_per_atom": -2.691, "structure_is_from": "the Materials Project"}, {"formula": "Cs3In2Cl9", "space_group": "R-3c", "share_of_atoms": 0.311, "formation_energy_eV_per_atom": -1.942, "structure_is_from": "the Materials Project"}, {"formula": "In", "share_of_atoms": 0.022}], "energy_above_that_mixture_meV_per_atom": 62}, "notes_on_the_results": {"notes": ["Through its 6 Cl, Ca shares corners with 3 Ca (Ca–Cl–Ca 180°) and 3 In. Through its 6 Cl, In shares corners with 6 Ca. That count leaves out Cs.", "At its size, the gap in r²SCAN+rVV10 is typically 20 to 40% too narrow, by our tests, and can be under half the real one."], "on_the_method": {"known_error": "On compounds with a large volume per atom in our tests, it missed measured formation enthalpies by 0.06 eV per atom and volumes by 1.7% on average. Its competing phases and elements may have used any of our builds. Put on one zero, their energies agreed within 0.13 meV per atom in nine of ten, but about one magnetic run in fifty ended in another state."}}, "run_times": {"relaxation_and_ground_state": ["The learned potential PET-MAD, first guess at the structure, which DFT may not use (15 atoms): 17 s on 4 vCPUs (Intel Xeon).", "r²SCAN+rVV10 single point, 2 runs (15 atoms): 14 s (4×4×4 k-mesh, light settings) and 34 s (18 k-points, spin-polarised) on 4 vCPUs (Intel Xeon).", "r²SCAN+rVV10 single point, 7 runs (spin-polarised): from 11 s (15 atoms, 144 k-points) to 51 s (30 atoms, 72 k-points) on 16 vCPUs, summing to 2.5 min.", "r²SCAN+rVV10 relaxation (15 atoms, 36 k-points, spin-polarised, 5 steps): 18 s on 16 vCPUs (Intel Xeon).", "r²SCAN+rVV10 single point with band energies, 2 runs (30 atoms, 72 k-points, spin-polarised): 70 s (bands at 73 k-points) and 2.8 min (bands at 58 k-points) on 16 vCPUs.", "Together these used 1.9 vCPU-hours."]}}